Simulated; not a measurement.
{"formula": "Ca2RhSnGe", "space_group": "C2/m", "property": "electric field gradients and quadrupole couplings", "method": {"name": "r²SCAN", "program": "dft", "known_error": "In our tests on 74 crystals, 83 quadrupole couplings of various elements lay typically 10% from the measured ones, and within 25% four times in five, though small ones can be far off."}, "notes": ["The gradients are for atoms at rest. Vzz is the tensor's principal value of largest size. A coupling is the size of eQVzz/h, for the isotope's tabulated quadrupole moment Q (Stone, IAEA, INDC(NDS)-0833, 2021). A site's number counts its element's sites in the structure's order.", "Spin–orbit coupling is left out, which can move the gradients at and beside Sn. In our tests it moved some heavy elements' by next to nothing, and Bi's in Bi₂Se₃ by over half."], "caution": "Some of these results are doubtful; see the notes after them.", "structure": {"cell": {"a": 10.8, "b": 4.488, "c": 10.754, "beta": 116.06}, "sites": [["Ca", "4i", 0.009, 0, 0.1843], ["Ca", "4i", 0.1832, 0, 0.6024], ["Rh", "4i", 0.2909, 0, 0.1724], ["Sn", "4i", 0.3349, 0, 0.9419], ["Ge", "4i", 0.4865, 0, 0.6141]], "relaxed_in": "r²SCAN", "starting_structure": "a calculated one from the Open Quantum Materials Database"}, "values": {"sites": {"Ca1": {"Vzz_1e21_V_per_m2": -1.86, "asymmetry": 0.69, "Vzz_axis": "towards a neighbouring Rh", "isotope": "43Ca", "quadrupole_coupling_size_MHz": 1.83, "highest_NQR_line_MHz": 0.372}, "Ca2": {"Vzz_1e21_V_per_m2": -0.76, "asymmetry": 0.69, "Vzz_axis": "at 79° to its shortest bond (to Ge)", "isotope": "43Ca", "quadrupole_coupling_size_MHz": 0.746, "highest_NQR_line_MHz": 0.152}, "Rh": {"Vzz_1e21_V_per_m2": 4.56, "asymmetry": 0.42}, "Sn": {"Vzz_1e21_V_per_m2": 14.6, "asymmetry": 0.89}, "Ge": {"Vzz_1e21_V_per_m2": 7.55, "asymmetry": 0.35, "isotope": "73Ge", "quadrupole_coupling_size_MHz": 35.8, "highest_NQR_line_MHz": 5.9}}}, "ground_state": {"method": "r²SCAN", "program": "dft", "energy_above_hull_meV_per_atom": 59, "magnetic_order": "none"}, "notes_on_the_results": {"notes": ["At Rh, Sn and Ge, a coarser mesh of k-points may change the gradient by up to a quarter, or by 0.04 × 10²¹ V/m² where it is small.", "Where the asymmetry is near 1, Vzz's sign and axis say little."]}, "run_times": {"this_property": ["r²SCAN single point with electric field gradients, 2 runs (10 atoms): 40 s (960 k-points) and 88 s (1,920 k-points) on 16 vCPUs (Intel Xeon)."]}}